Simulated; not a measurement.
{"formula": "NaGdCu6O8", "space_group": "Pm-3", "property": "relaxed structure and formation energy", "method": {"name": "r²SCAN+U (U = 3 eV on Cu)", "program": "dft", "known_error": "On oxides, oxysalts and halides of mono- and divalent Cu in our tests, each left out of the fit of its elements' energies, it missed measured formation enthalpies by 0.02 eV per atom on average. Its competing phases and elements may have used any of our builds. Put on one zero, their energies agreed within 0.13 meV per atom in nine of ten, but about one magnetic run in fifty ended in another state."}, "notes": ["A learned potential took the relaxation's first steps, and DFT finished it. No distortion of lower symmetry was looked for, except any that an order of spins or orbitals brings, so the crystal may be unstable against one.", "The hull is built from a list of measured and predicted phases of these elements, in the same method. Most of those were relaxed by a learned potential and then loosely by DFT, which in a few left the potential's cell as it was.", "The energies of the metals with a U, and of O₂, F₂ and Cl₂, each have a shift that is fitted to measured formation enthalpies.", "The formation energy is relative to bcc Na, ferromagnetic hcp Gd, Cu's fitted energy and O₂'s fitted energy.", "Our list of phases has no other structure of this formula, so none was compared.", "Its gap is called direct or indirect in the zone of the magnetic cell, which is twice as large as the crystal's primitive cell and folds its bands.", "In our tests on ten oxides and oxychlorides of divalent Cu, the gap in r²SCAN with a U missed measured ones by 0.4 eV on average, and was from 1.0 too narrow to 0.4 too wide.", "r²SCAN+U can choose the wrong magnetic order, or give one to a crystal that really has none."], "caution": "Some of these results are doubtful; see the notes after them.", "values": {"formation_energy_eV_per_atom": -1.346, "energy_above_hull_meV_per_atom": 20, "band_gap_eV": 0.86, "gap_is_direct": false, "least_direct_gap_eV": 1.21, "density_g_per_cm3": 6.68, "volume_Å3_per_atom": 10.72, "magnetic_order": "antiferromagnetic", "kind_of_order_is_decided_in_this_method": true, "net_moment_μB_per_formula_unit": 0.0, "dimensions_of_bonding": 3, "is_polar": false, "nearest_neighbours_Å": {"Cu–O": 1.97, "Gd–O": 2.38, "Na–O": 2.44}, "neighbours": {"Na": "8 O at 2.44 Å [NaO₈ cube]", "Gd": "8 O at 2.38 Å [GdO₈ cube]", "Cu": "4 O at 1.97 Å and 2 Cu at 2.69 and 2.87 Å [CuO₄ square]", "O": "3 Cu at 1.97 Å, 1 Gd at 2.38 Å and 1 Na at 2.44 Å"}, "shortest_distances_of_other_pairs_Å": {"Na–Cu": 3.09, "Gd–Cu": 3.13}, "lowest_mixture_of_other_formulas": [{"formula": "CuO", "space_group": "C2/c", "share_of_atoms": 0.75, "formation_energy_eV_per_atom": -0.813, "structure_is_from": "the Materials Project"}, {"formula": "NaGdO2", "space_group": "I4_1/amd", "share_of_atoms": 0.25, "formation_energy_eV_per_atom": -3.026, "structure_is_from": "the Materials Project"}], "energy_above_that_mixture_meV_per_atom": 20}, "structure": {"cell": {"a": 5.556}, "sites": [["Na", "1a", 0, 0, 0], ["Gd", "1b", 0.5, 0.5, 0.5], ["Cu", "6f", 0.2418, 0, 0.5], ["O", "8i", 0.2531, 0.2531, 0.2531]], "relaxed_in": "r²SCAN+U (U = 3 eV on Cu)", "before_relaxation": {"source": "a calculated one, made by putting other elements into a structure from the Materials Project or the Crystallography Open Database and relaxing it with the learned potential PET-OMat", "space_group": "Pm-3", "cell": {"a": 5.593}, "sites": [["Na", "1a", 0, 0, 0], ["Gd", "1b", 0.5, 0.5, 0.5], ["Cu", "6f", 0.2432, 0, 0.5], ["O", "8i", 0.253, 0.253, 0.253]]}}, "notes_on_the_results": {"notes": ["Through its 8 O, Na shares edges with 12 Cu, and corners with 8 Gd. Through its 8 O, Gd shares edges with 12 Cu, and corners with 8 Na. Through its 4 O, Cu shares edges with 2 Na and 2 Gd, and corners with 8 Cu (Cu–O–Cu 120°).", "In its magnetic order, a distortion strains the crystal by up to 0.5% and shifts atoms by up to 0.04 Å, which is averaged out in the structure that is given.", "Occupations of the d shells' natural orbitals, out of 1 for each spin, with U = 3 eV on Cu: Cu, majority 1.00 × 2, 0.99, 0.98, 0.97 and minority 1.00 × 3, 0.97, 0.45.", "The electrons with a U may settle in several states, and this is the lowest that a search found in this cell."]}, "run_times": {"relaxation_and_ground_state": ["r²SCAN+U single point, 19 runs (spin-polarised): from 6 s (16 atoms, 54 k-points) to 72 s (32 atoms, 4×4×4 k-mesh, light settings) on 4 vCPUs, summing to 10 min.", "r²SCAN+U single point, 7 runs (spin-polarised): from 16 s (32 atoms, 64 k-points, light settings) to 50 s (32 atoms, 120 k-points) on 16 vCPUs, summing to 2.9 min.", "r²SCAN+U search for the lowest filling of the orbitals, 3 runs (spin-polarised, light settings): from 2.3 min (32 atoms, 12 k-points) to 2.8 min (16 atoms, 3×3×3 k-mesh) on 4 vCPUs, summing to 7.7 min.", "r²SCAN+U relaxation (16 atoms, 250 k-points, spin-polarised, 5 steps): 17 s on 4 vCPUs (AMD EPYC 9R45).", "r²SCAN+U relaxation, 2 runs (spin-polarised): 66 s (32 atoms, 54 k-points, 5 steps) and 82 s (16 atoms, 250 k-points, 6 steps) on 16 vCPUs (AMD EPYC).", "r²SCAN+U single point with band energies (32 atoms, 120 k-points, bands at 125 k-points, spin-polarised): 8 s on one H100 GPU.", "r²SCAN+U single point with band energies (32 atoms, 120 k-points, bands at 39 k-points, spin-polarised): 71 s on 16 vCPUs (AMD EPYC).", "Together these used 3.0 vCPU-hours and 8 s of an H100."]}}